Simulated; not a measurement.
{"formula": "Sc2Zr4Sn3C3", "space_group": "C2/c", "property": "relaxed structure and formation energy", "method": {"name": "r²SCAN", "program": "dft", "known_error": "On alloys and other crystals with few anions or none in our tests, it missed measured formation enthalpies by 0.05 eV per atom and volumes by 1.5% on average. Its competing phases and elements may have used any of our builds. Put on one zero, their energies agreed within 0.13 meV per atom in nine of ten, but about one magnetic run in fifty ended in another state."}, "notes": ["A learned potential took the relaxation's first steps, and DFT finished it. No distortion of lower symmetry was looked for, except any that an order of spins or orbitals brings, so the crystal may be unstable against one.", "The values with spin–orbit coupling rest on a further run, with no atom moved. All the others leave it out.", "The hull is built from a list of measured and predicted phases of these elements, in the same method. Most of those were relaxed by a learned potential and then loosely by DFT, which in a few left the potential's cell as it was.", "In our tests the cohesive energies of 22 transition metals missed by 0.4 eV per atom on average, and a compound carries its elements' errors in proportion.", "The states at the Fermi level are averaged over about 0.1 eV.", "A label such as Zr1 counts that element's sites, in the structure's order.", "Our list of phases has no other structure of this formula, so none was compared.", "r²SCAN puts grey tin, the reference for Sn, about 0.1 eV per atom too far below white tin, the metal (against the real difference in Mehl et al., arXiv:2010.07168). So a metal's formation energy can be about 0.1 eV too high for each Sn atom, as our fit to measured intermetallics also finds, with a wide scatter. That changes its energy above the hull only where elemental Sn is a competing phase."], "structure": {"cell": {"a": 10.128, "b": 5.848, "c": 15.065, "beta": 102.99}, "sites": [["Sc", "8f", 0.0535, 0.0818, 0.9159], ["Zr", "8f", 0.1111, 0.4135, 0.0833], ["Zr", "8f", 0.2238, 0.4182, 0.4167], ["Sn", "4e", 0, 0.5831, 0.25], ["Sn", "8f", 0.1668, 0.0833, 0.2506], ["C", "4c", 0.25, 0.25, 0], ["C", "8f", 0.0849, 0.2546, 0.5]], "relaxed_in": "r²SCAN", "before_relaxation": {"source": "a calculated one from the Open Quantum Materials Database", "space_group": "C2/c", "cell": {"a": 10.142, "b": 5.856, "c": 15.142, "beta": 102.94}, "sites": [["Sc", "8f", 0.0538, 0.082, 0.9164], ["Zr", "8f", 0.1111, 0.4137, 0.0832], ["Zr", "8f", 0.2236, 0.418, 0.4168], ["Sn", "4e", 0, 0.5844, 0.25], ["Sn", "8f", 0.1661, 0.0825, 0.2506], ["C", "4c", 0.25, 0.25, 0], ["C", "8f", 0.0846, 0.2537, 0.5]]}}, "values": {"formation_energy_eV_per_atom": -0.865, "energy_above_hull_meV_per_atom": 13, "cohesive_energy_eV_per_atom": 6.15, "band_gap_eV": 0.0, "states_at_fermi_level_per_eV_per_atom": 0.33, "unenhanced_sommerfeld_coefficient_mJ_per_K2_per_mol_of_atoms": 0.78, "density_g_per_cm3": 6.47, "volume_Å3_per_atom": 18.11, "magnetic_order": "none", "formation_energy_with_spin_orbit_eV_per_atom": -0.866, "band_gap_with_spin_orbit_eV": 0.0, "states_at_fermi_level_with_spin_orbit_per_eV_per_atom": 0.33, "dimensions_of_bonding": 3, "is_polar": false, "nearest_neighbours_Å": {"Zr–C": 2.29, "Sc–C": 2.32, "Sc–Sn": 3.11}, "neighbours": {"Sc": "3 C at 2.32 Å, 3 Sn (1 at 3.11, 1 at 3.12 and 1 at 3.13 Å), 1 Sc at 3.12 Å and 8 Zr (2 at 3.13, 2 at 3.34 and 4 at 3.39 Å)", "Zr1 and Zr2": "3 C at 2.29 Å, 3 Sn at 3.12 to 3.13 Å, 4 Sc at 3.13 to 3.39 Å and 5 Zr at 3.14 to 3.39 Å", "Sn1 and Sn2": "2 Sc at 3.11 to 3.13 Å, 4 Zr at 3.12 to 3.13 Å and 6 Sn at 3.38 Å [anticuboctahedron]", "C1 and C2": "4 Zr at 2.29 Å and 2 Sc at 2.32 Å [CZr₄Sc₂ octahedron, angles 84 to 95°]"}, "lowest_mixture_of_other_formulas": [{"formula": "Zr3SnC2", "space_group": "P6_3/mmc", "share_of_atoms": 0.667, "formation_energy_eV_per_atom": -0.951, "structure_is_by_analogy": true}, {"formula": "Sc4Sn2C", "space_group": "I4/mmm", "share_of_atoms": 0.194, "formation_energy_eV_per_atom": -0.855, "structure_is_from": "Alexandria"}, {"formula": "ScSn2", "space_group": "I4_1/amd", "share_of_atoms": 0.083, "formation_energy_eV_per_atom": -0.473, "structure_is_from": "the Materials Project"}, {"formula": "ScSn", "space_group": "I4_1/amd", "share_of_atoms": 0.056, "formation_energy_eV_per_atom": -0.695, "structure_is_by_analogy": true}], "energy_above_that_mixture_meV_per_atom": 13}, "notes_on_the_results": {"notes": ["Through its 3 C, Sc shares edges with 1 Sc and 2 Zr, and corners with 1 Sc (Sc–C–Sc 180°) and 8 Zr. Through its 3 C, each Zr shares edges with 1 Sc and 2 Zr, and corners with 4 Sc and 5 Zr (Zr–C–Zr 94 to 180°). That count leaves out Sn.", "The formation energy is relative to hcp Sc (ferromagnetic in r²SCAN, unlike the real metal; the moments lower that metal by about 40 meV per Sc atom), ω-Zr (lower in r²SCAN than its usual form), grey Sn and graphite.", "No lower state came from starting with parallel or opposed spins."]}, "run_times": {"relaxation_and_ground_state": ["The learned potential PET-MAD, first guess at the structure, which DFT may not use (24 atoms): 13 s on 4 vCPUs (AMD EPYC).", "r²SCAN single point, 11 runs: from 13 s (24 atoms, 72 k-points, light settings) to 44 s (48 atoms, 36 k-points, spin-polarised, light settings) on 16 vCPUs, summing to 4.6 min.", "r²SCAN relaxation, 2 runs (24 atoms): 31 s (90 k-points, 6 steps) and 64 s (225 k-points, 4 steps) on 16 vCPUs (Intel Xeon).", "r²SCAN single point with band energies (24 atoms, 120 k-points, bands at 164 k-points): 77 s on 16 vCPUs (Intel Xeon).", "r²SCAN single point with density of states (24 atoms, 50 k-points, 400-point k-mesh for the density of states): 41 s on 16 vCPUs (Intel Xeon).", "r²SCAN+SOC single point with density of states (24 atoms, 50 k-points, 400-point k-mesh for the density of states): 73 s on 16 vCPUs (Intel Xeon).", "Together these used 2.5 vCPU-hours."]}}